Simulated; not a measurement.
{"formula": "C20H24Br2N8O6S2", "space_group": "P-1", "property": "effective masses", "method": {"name": "r²SCAN+rVV10 without spin–orbit coupling or phonons, as the bare bands' conductivity masses, averaged over each edge's carriers at 300 K", "program": "The DFT code and BoltzTraP2 26.3.1"}, "notes": ["A carrier's mass is the harmonic mean over directions.", "The distance to the next band is the least at one k-point, among the states within 0.1 eV of the edge.", "A density-of-states mass gives the effective density of states at 300 K, and can lie under the conductivity mass where a band isn't parabolic.", "Values are capped at 50 mₑ. A heavier mass is only rough, and the interpolation's noise can make it far too light.", "Coordinates of k are in the reciprocal axes of the conventional cell.", "The remaining notes are on the crystal's structure and ground state.", "In a crystal of molecules, the gap in r²SCAN+rVV10 was typically 35 to 45% narrower than by G₀W₀ in our tests."], "caution": "Some of these results are doubtful; see the notes after them.", "values": {"electron_mass_mₑ": 17, "electron_masses_by_direction_mₑ": {"at 5° from a": 6.4, "at 2° from b": "over 50", "normal to the ab plane": "over 50"}, "electron_density_of_states_mass_mₑ": 11, "effective_density_of_conduction_states_at_300_K_per_cm3": 8.7e+20, "conduction_bottom_at": "zone-boundary point k = (0.5, 0, −0.5)", "distance_to_the_next_conduction_band_eV": 1.68, "hole_mass_mₑ": 43, "hole_masses_by_direction_mₑ": {"along a": 14, "at 5° from the normal to the ac plane": "over 50", "at 6° from the normal to the ab plane": "over 50"}, "hole_density_of_states_mass_mₑ": 14, "effective_density_of_valence_states_at_300_K_per_cm3": 1.4e+21, "valence_top_at": "zone-boundary point k = (0.5, −0.5, 0)", "distance_to_the_next_valence_band_eV": 0.31}, "structure": {"cell": {"a": 6.195, "b": 7.158, "c": 14.878, "alpha": 90.9, "beta": 101.46, "gamma": 92.41}, "sites": [["C", "2i", 0.0334, 0.2247, 0.2398], ["C", "2i", 0.0656, 0.1566, 0.1565], ["C", "2i", 0.1045, 0.9486, 0.9011], ["C", "2i", 0.1685, 0.8122, 0.734], ["C", "2i", 0.2788, 0.5435, 0.9811], ["C", "2i", 0.3048, 0.9858, 0.8741], ["C", "2i", 0.337, 0.9182, 0.79], ["C", "2i", 0.3751, 0.4768, 0.9108], ["C", "2i", 0.4043, 0.5656, 0.0692], ["C", "2i", 0.4309, 0.7698, 0.4077], ["H", "2i", 0.1078, 0.5793, 0.9661], ["H", "2i", 0.1635, 0.3078, 0.2841], ["H", "2i", 0.1699, 0.9146, 0.4304], ["H", "2i", 0.1735, 0.5768, 0.403], ["H", "2i", 0.2186, 0.1865, 0.1336], ["H", "2i", 0.2674, 0.3251, 0.5985], ["H", "2i", 0.2739, 0.0845, 0.5801], ["H", "2i", 0.2782, 0.4584, 0.8419], ["H", "2i", 0.3848, 0.048, 0.4009], ["H", "2i", 0.4347, 0.0654, 0.9202], ["H", "2i", 0.4308, 0.486, 0.4081], ["H", "2i", 0.4917, 0.9463, 0.7684], ["O", "2i", 0.0764, 0.8459, 0.5585], ["O", "2i", 0.1156, 0.5311, 0.6188], ["O", "2i", 0.4402, 0.7396, 0.6268], ["N", "2i", 0.0908, 0.0185, 0.9885], ["N", "2i", 0.3097, 0.9204, 0.405], ["N", "2i", 0.3392, 0.5995, 0.4112], ["N", "2i", 0.3564, 0.2098, 0.5953], ["S", "2i", 0.203, 0.7251, 0.6261], ["Br", "2i", 0.2722, 0.6593, 0.1647]], "relaxed_in": "r²SCAN+rVV10", "starting_structure": "a measured one from the Crystallography Open Database"}, "ground_state": {"method": "r²SCAN+rVV10", "program": "dft", "energy_above_hull_meV_per_atom": 221, "magnetic_order": "none"}, "notes_on_the_results": {"notes": ["Electrons, whose edge lies at the zone-boundary point k = (0.5, 0, −0.5): 6.36 mₑ at 5° from a, 66 at 2° from b and 720 normal to the ab plane, with a harmonic mean of 17.3. Their density-of-states mass, with all bands and valleys, is 10.6 mₑ. At the edge's own wavevector, the next band lies 1.98 eV higher. Among the states within 0.1 eV of the edge, that vertical distance falls to about 1.68 eV.", "The valence band comes within 0.02 eV of its top at the zone-boundary point k = (0.5, 0, −0.5) too.", "Holes, whose edge lies at the zone-boundary point k = (0.5, −0.5, 0): 14.4 mₑ along a, 3100 at 5° from the normal to the ac plane and 12000 at 6° from the normal to the ab plane, with a harmonic mean of 43.1. Their band comes within 0.02 eV of that edge at the zone-boundary point k = (0.5, 0, −0.5), where the gap counts as direct. Their density-of-states mass, with all bands and valleys, is 14.5 mₑ. At the edge's own wavevector, the next band lies 0.39 eV lower. Among the states within 0.1 eV of the edge, that vertical distance falls to about 0.31 eV.", "HSE06 puts the valence top at zone-boundary point k = (0, 0, 0.5), so the holes' masses may differ from these.", "The remaining notes are on the crystal's structure and ground state.", "Its volume ends 5% smaller than in the measured structure from which it began. The calculation leaves out thermal and zero-point expansion."], "on_the_method": {"known_error": "We have no test on crystals of molecules or on bands as narrow as its electrons' and holes', whose masses depend strongly on the functional, and whose real carriers often hop as small polarons."}}, "run_times": {"this_property": ["r²SCAN+rVV10 single point with band energies, 5 runs (62 atoms, 16 k-points): from 8 s (bands at 1 k-point) to 86 s (bands at 320 k-points) on 16 vCPUs (AMD EPYC), summing to 3.2 min.", "BoltzTraP2, band interpolation and Boltzmann transport (62 atoms, 4 bands, 104 irreducible k-points): 3 s on 4 vCPUs (AMD EPYC).", "Together these used 52 vCPU-minutes."]}}